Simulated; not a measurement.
{"formula": "CaAgAu2Ga2", "space_group": "P-3m1", "property": "surface energy and work function", "of": {"face": "(0 1 -1 2)", "termination": "Au, with Ga at 0.42 Å beneath it as cut"}, "method": {"name": "r²SCAN on a slab", "program": "dft", "known_error": "In our r²SCAN tests, work functions were 0.2 eV too low on average and up to 0.7 (37 faces of 16 crystals), and five elements' mean surface energies within 21% of measurement; compounds' are untested."}, "notes": ["The surface stress is rough: in our test on one face of a metal, it went from 0.8 to 1.9 N/m with the mesh and the thickness.", "The cut breaks 8.7 Ag–Au (2.96 Å), 8.7 Au–Ga (2.58 to 2.86 Å), 8.7 Ca–Ga (3.27 Å), 4.3 Ag–Ga (2.93 Å), 4.3 Ca–Ag (3.41 Å) and 4.3 Ca–Au (3.23 Å) bonds per nm², for the two new faces together.", "The slab is bare and stoichiometric. A learned potential (PET-OMat) chose its cut and starting positions, from which r²SCAN relaxed it. A reconstruction may have been missed, and no other thickness was tried.", "The values leave out spin–orbit coupling."], "values": {"surface_energy_J_per_m2": 0.8, "work_function_eV": 3.61, "tensile_surface_stress_averaged_over_directions_N_per_m": 1.5, "outer_atoms_move_out_from_slab_middle_A": {"Au": -0.62}}, "structure": {"cell": {"a": 4.463, "c": 6.825}, "sites": [["Ca", "1a", 0, 0, 0], ["Ag", "1b", 0, 0, 0.5], ["Au", "2d", "1/3", "2/3", 0.2865], ["Ga", "2d", "1/3", "2/3", 0.7053]], "relaxed_in": "r²SCAN", "starting_structure": "a calculated one from the Alexandria database", "slab": {"atoms": 30, "thickness_A": 12.8, "surface_cell": {"a": 4.46, "b": 10.31, "gamma": 90.0}}}, "ground_state": {"method": "r²SCAN", "program": "dft", "energy_above_hull_meV_per_atom": 18, "magnetic_order": "none"}, "notes_on_the_results": {"notes": ["Relaxing forms new Au–Ga bonds of 2.86 Å in place of severed ones."]}, "run_times": {"this_property": ["The learned potential PET-OMat, first guess at the structure, which DFT may not use (6 atoms): 7 s on 4 vCPUs (Intel Xeon).", "The learned potential PET-OMat, screening and relaxations of candidate slabs, 3 runs (at most 112 atoms): from 26 s (1 face) to 4.5 min (12 faces) on 16 vCPUs (AMD EPYC), summing to 5.9 min.", "r²SCAN relaxation in a fixed cell, 5 runs (cell with vacuum): from 11 s (12 atoms, 81 k-points, 5 steps) to 3.5 min (48 atoms, 30 k-points, 5 steps) on 16 vCPUs, summing to 7.3 min.", "r²SCAN single point, 6 runs: from 21 s (12 atoms, 910 k-points) to 2.0 min (24 atoms, 104 k-points, cell with vacuum) on 16 vCPUs, summing to 6.9 min.", "r²SCAN single point, 4 runs: from 27 s (6 atoms, 1,690 k-points) to 1.7 min (6 atoms, 1,768 k-points) on 4 vCPUs (Intel Xeon), summing to 4.0 min.", "Together these used 5.6 vCPU-hours.", "These runs were for 5 cuts of its faces together."]}}